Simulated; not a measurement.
{"formula": "SbF3", "space_group": "Ama2", "property": "relaxed structure and ground state", "method": {"name": "optB86b-vdW", "program": "VASP 6.6.1", "in_general": "The crystal is relaxed with density functional theory in VASP, a plane-wave PAW code, using optB86b-vdW, a nonlocal van der Waals functional, with spin. DFT starts from a learned potential's guess (PET-MAD or PET-OMat) where that lies near the starting structure, and from the starting structure too where the guess goes far. A few collinear magnetic orders are tried wherever a moment survives, and the relaxation keeps the starting symmetry unless such an order lowers it. All this is at 0 K, for perfectly ordered crystals, without zero-point energy, spin–orbit coupling or a Hubbard U. VASP gives the energies, forces and stresses, and our own optimiser moves the atoms and the cell, with the stress corrected for the finite cutoff."}, "values": {"volume_Å3_per_atom": 15.98, "density_g_per_cm3": 4.64, "formation_energy_eV_per_atom": -2.401, "band_gap_eV": 4.6, "least_direct_gap_eV": 4.85, "magnetic_order": "none"}, "structure": {"cell": {"a": 7.188, "b": 7.364, "c": 4.831}, "sites": [["Sb", "4b", 0.25, 0.2109, 0], ["F", "4b", 0.25, 0.4656, 0.1506], ["F", "8c", 0.0678, 0.3047, 0.7208]], "relaxed_in": "optB86b-vdW", "starting_structure": "a measured one from the Crystallography Open Database", "before_relaxation": {"space_group": "Ama2", "cell": {"a": 7.26, "b": 7.46, "c": 4.95}, "sites": [["Sb", "4b", 0.25, 0.2138, 0], ["F", "4b", 0.25, 0.4474, 0.153], ["F", "8c", 0.0685, 0.294, 0.7398]]}}, "measured": ["Measured at an unlisted temperature: a = 7.260 Å, b = 7.460 Å and c = 4.950 Å (Journal of the Chemical Society A: Inorganic, Physical, Theoretical, page 2751, 1970; COD 1527327). The relaxed volume is 4.6% smaller. In the measured cell, the relaxed fractional coordinates put every atom within 0.15 Å of its measured place. One Sb atom's 3 nearest F in the measured crystal lie at a mean of 1.92 Å, and in the relaxed one the same atoms lie at a mean of 2.01 Å. Either the calculation or the measurement may be at fault, since published coordinates are often much less sure than the cell."], "notes_on_the_results": {"notes": ["Relaxed SbF₃: space group Ama2, 8 atoms in the primitive cell, 15.98 Å³ per atom, 4.64 g/cm³", "Neighbours: Sb has 6 F (3 at 2.00 to 2.01 and 3 at 2.47 to 2.52 Å) [SbF₃ trigonal pyramid]. F1 has 2 Sb at 2.01 and 2.47 Å (158° apart). F2 has 2 Sb at 2.00 and 2.52 Å (149° apart).", "The strongest bonds, judged by their lengths, form chains, and the shortest contact between those is Sb–F at 2.52 Å.", "Formation energy: −2.401 eV per atom, from rhombohedral Sb (space group R-3m) and F₂ molecules.", "Magnetism: no moments survive from a start with parallel spins.", "Band gap (optB86b-vdW): 4.60 eV, indirect, from a point near k = (0.17, 1, 0) to Γ. The least direct gap is 4.85 eV, at a point near k = (0.25, 0.83, 0). Here k is in the reciprocal axes of the conventional cell."]}, "run_times": {"this_calculation": ["VASP, optB86b-vdW single point (8 atoms, 48 k-points, spin-polarised, light settings): 31 s on 16 vCPUs (AMD EPYC).", "The learned potential PET-OMat, finite-difference Hessian to precondition DFT's relaxation, 2 runs (8 atoms): 8 to 11 s each on 4 vCPUs (AMD EPYC).", "VASP, optB86b-vdW relaxation, 2 runs (8 atoms): 92 s (144 k-points, 3 steps) and 2.1 min (48 k-points, 5 steps) on 16 vCPUs (AMD EPYC).", "VASP, optB86b-vdW single point with band energies (8 atoms, 96 k-points, bands at 99 k-points): 1.8 min on 16 vCPUs (Intel Xeon).", "Together these used 97 vCPU-minutes."]}}